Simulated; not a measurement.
{"series": "Core levels after a step on hydroxylated α-Al₂O₃(0001), with 15.3 bridging OH per nm²: first a precursor of Zr binds at O–H and loses NMe₂ as HNMe₂; and in this step the grafted group loses NMe₂ as HNMe₂ to another O–H", "what_changes": "the rest of the precursor", "about": "These values are gathered from the members' own records, and the series may have further members that aren't given here. A pair of members is compared in the methods that have both. The methods disagree on it if two put it in opposite orders, each by more than any stated margin, and it's otherwise too close to tell if one is within that margin. Signs are counted likewise. A percentage is null where the mean size is within the margin. Agreement between methods doesn't show that they're right.", "quantities": [{"quantity": "Zr 3d5/2 binding energy from the clean face's vacuum level, in eV", "methods_and_checks": ["Plane-wave PAW DFT in VASP 6.6.1, as the difference of total energies with and without a core hole, corrected on a surface for the hole's periodic images. Each functional takes the same structure, which r²SCAN+rVV10 in our DFT code relaxed, mostly from a learned potential's proposal. Each element's binding energies are tied to one measured line, so the functionals' agreement on their size shows little, and it's their changes between members that test them. The runs have a frozen core, and on our test molecules r²SCAN's 2p shifts of Al, Si, P and S were on average 6 to 7% larger than all-electron PySCF's, by up to 0.6 eV, and some metals' were off by as large a share or more. A small shift whose initial- and final-state parts nearly cancel can be off by a larger one. A member with unlike atoms of an element gives the sort that its note names. Unless the quantity names an element, that atom can be of another element from one member to the next, as the one that binds comes first. Outside metals each face has its own zero, its vacuum level, so a change of binding energy between faces includes that of their potentials, and spectra wouldn't show it as it stands. Members can differ in their site and coverage, and their own records have the known errors."], "members": [{"member": "Zr(NMe₂)₄", "note": "3d5/2 of Zr in C4H12N2Zr, bonded to 2 N, and to 3 O of the surface; its sort is unchecked against measurements", "r²SCAN": 184.9, "HSE06": 184.92, "PBEsol": 184.58}, {"member": "ZrCp(NMe₂)₃", "note": "3d5/2 of Zr in C7H11NZr, bonded to N and 5 C, and to 3 O of the surface; its sort is unchecked against measurements", "r²SCAN": 185.49, "HSE06": 185.48, "PBEsol": 185.15}], "agreement": {"margin": 0.1, "all methods": {"on_each_member's_sign": {"agree": 2, "disagree": 0}, "on_each_pair's_order": {"agree": 1, "disagree": 0}}, "HSE06 against r²SCAN": {"on_each_member's_sign": {"agree": 2, "disagree": 0}, "on_each_pair's_order": {"agree": 1, "disagree": 0}, "mean_difference": 0.005, "mean_absolute_difference_as_percent_of_the_mean_size": 0.0, "mean_absolute_difference_in_changes_between_members_as_percent_of_their_mean_size": 5.1}, "PBEsol against r²SCAN": {"on_each_member's_sign": {"agree": 2, "disagree": 0}, "on_each_pair's_order": {"agree": 1, "disagree": 0}, "mean_difference": -0.33, "mean_absolute_difference_as_percent_of_the_mean_size": 0.2, "mean_absolute_difference_in_changes_between_members_as_percent_of_their_mean_size": 3.4}}}, {"quantity": "N 1s binding energy from the clean face's vacuum level, in eV", "methods_and_checks": ["Plane-wave PAW DFT in VASP 6.6.1, as the difference of total energies with and without a core hole, corrected on a surface for the hole's periodic images. Each functional takes the same structure, which r²SCAN+rVV10 in our DFT code relaxed, mostly from a learned potential's proposal. Each element's binding energies are tied to one measured line, so the functionals' agreement on their size shows little, and it's their changes between members that test them. The runs have a frozen core, and on our test molecules r²SCAN's 2p shifts of Al, Si, P and S were on average 6 to 7% larger than all-electron PySCF's, by up to 0.6 eV, and some metals' were off by as large a share or more. A small shift whose initial- and final-state parts nearly cancel can be off by a larger one. A member with unlike atoms of an element gives the sort that its note names. Unless the quantity names an element, that atom can be of another element from one member to the next, as the one that binds comes first. Outside metals each face has its own zero, its vacuum level, so a change of binding energy between faces includes that of their potentials, and spectra wouldn't show it as it stands. Members can differ in their site and coverage, and their own records have the known errors."], "members": [{"member": "Zr(NMe₂)₄", "note": "1s of N in C4H12N2Zr, bonded to 2 C and Zr; its sort is unchecked against measurements", "r²SCAN": 401.58, "HSE06": 401.63, "PBEsol": 401.77}, {"member": "ZrCp(NMe₂)₃", "note": "1s of N in C7H11NZr, bonded to 2 C and Zr; its sort is unchecked against measurements", "r²SCAN": 401.52, "HSE06": 401.55, "PBEsol": 401.7}], "agreement": {"margin": 0.1, "all methods": {"on_each_member's_sign": {"agree": 2, "disagree": 0}, "on_each_pair's_order": {"agree": 0, "disagree": 0, "too_close_to_tell": 1}}, "HSE06 against r²SCAN": {"on_each_member's_sign": {"agree": 2, "disagree": 0}, "on_each_pair's_order": {"agree": 0, "disagree": 0, "too_close_to_tell": 1}, "mean_difference": 0.04, "mean_absolute_difference_as_percent_of_the_mean_size": 0.0, "mean_absolute_difference_in_changes_between_members_as_percent_of_their_mean_size": null}, "PBEsol against r²SCAN": {"on_each_member's_sign": {"agree": 2, "disagree": 0}, "on_each_pair's_order": {"agree": 0, "disagree": 0, "too_close_to_tell": 1}, "mean_difference": 0.185, "mean_absolute_difference_as_percent_of_the_mean_size": 0.0, "mean_absolute_difference_in_changes_between_members_as_percent_of_their_mean_size": null}}}, {"quantity": "C 1s binding energy from the clean face's vacuum level, in eV", "methods_and_checks": ["Plane-wave PAW DFT in VASP 6.6.1, as the difference of total energies with and without a core hole, corrected on a surface for the hole's periodic images. Each functional takes the same structure, which r²SCAN+rVV10 in our DFT code relaxed, mostly from a learned potential's proposal. Each element's binding energies are tied to one measured line, so the functionals' agreement on their size shows little, and it's their changes between members that test them. The runs have a frozen core, and on our test molecules r²SCAN's 2p shifts of Al, Si, P and S were on average 6 to 7% larger than all-electron PySCF's, by up to 0.6 eV, and some metals' were off by as large a share or more. A small shift whose initial- and final-state parts nearly cancel can be off by a larger one. A member with unlike atoms of an element gives the sort that its note names. Unless the quantity names an element, that atom can be of another element from one member to the next, as the one that binds comes first. Outside metals each face has its own zero, its vacuum level, so a change of binding energy between faces includes that of their potentials, and spectra wouldn't show it as it stands. Members can differ in their site and coverage, and their own records have the known errors."], "members": [{"member": "Zr(NMe₂)₄", "note": "1s of C in C4H12N2Zr, bonded to 3 H and N; its sort is unchecked against measurements", "r²SCAN": 289.78, "HSE06": 289.8, "PBEsol": 289.74}, {"member": "ZrCp(NMe₂)₃", "note": "1s of C in C7H11NZr, bonded to H, 2 C and Zr; its sort is unchecked against measurements", "r²SCAN": 288.46, "HSE06": 288.58, "PBEsol": 288.52}], "agreement": {"margin": 0.1, "all methods": {"on_each_member's_sign": {"agree": 2, "disagree": 0}, "on_each_pair's_order": {"agree": 1, "disagree": 0}}, "HSE06 against r²SCAN": {"on_each_member's_sign": {"agree": 2, "disagree": 0}, "on_each_pair's_order": {"agree": 1, "disagree": 0}, "mean_difference": 0.07, "mean_absolute_difference_as_percent_of_the_mean_size": 0.0, "mean_absolute_difference_in_changes_between_members_as_percent_of_their_mean_size": 7.6}, "PBEsol against r²SCAN": {"on_each_member's_sign": {"agree": 2, "disagree": 0}, "on_each_pair's_order": {"agree": 1, "disagree": 0}, "mean_difference": 0.01, "mean_absolute_difference_as_percent_of_the_mean_size": 0.0, "mean_absolute_difference_in_changes_between_members_as_percent_of_their_mean_size": 7.6}}}, {"quantity": "shift from the substrate's own line, of a surface atom that the species has changed, in eV", "methods_and_checks": ["Plane-wave PAW DFT in VASP 6.6.1, as the difference of total energies with and without a core hole, corrected on a surface for the hole's periodic images. Each functional takes the same structure, which r²SCAN+rVV10 in our DFT code relaxed, mostly from a learned potential's proposal. Each element's binding energies are tied to one measured line, so the functionals' agreement on their size shows little, and it's their changes between members that test them. The runs have a frozen core, and on our test molecules r²SCAN's 2p shifts of Al, Si, P and S were on average 6 to 7% larger than all-electron PySCF's, by up to 0.6 eV, and some metals' were off by as large a share or more. A small shift whose initial- and final-state parts nearly cancel can be off by a larger one. A member with unlike atoms of an element gives the sort that its note names. Unless the quantity names an element, that atom can be of another element from one member to the next, as the one that binds comes first. Outside metals each face has its own zero, its vacuum level, so a change of binding energy between faces includes that of their potentials, and spectra wouldn't show it as it stands. Members can differ in their site and coverage, and their own records have the known errors."], "members": [{"member": "Zr(NMe₂)₄", "note": "1s of surface O bonded to 2 Al, and to Zr of the species; its sort is unchecked against measurements", "r²SCAN": -0.24, "HSE06": -0.21, "PBEsol": -0.23}, {"member": "ZrCp(NMe₂)₃", "note": "1s of surface O bonded to 2 Al, and to Zr of the species; its sort is unchecked against measurements", "r²SCAN": -0.29, "HSE06": -0.29, "PBEsol": -0.26}], "agreement": {"margin": 0.1, "all methods": {"on_each_member's_sign": {"agree": 2, "disagree": 0}, "on_each_pair's_order": {"agree": 0, "disagree": 0, "too_close_to_tell": 1}}, "HSE06 against r²SCAN": {"on_each_member's_sign": {"agree": 2, "disagree": 0}, "on_each_pair's_order": {"agree": 0, "disagree": 0, "too_close_to_tell": 1}, "mean_difference": 0.015, "mean_absolute_difference_as_percent_of_the_mean_size": 5.7, "mean_absolute_difference_in_changes_between_members_as_percent_of_their_mean_size": null}, "PBEsol against r²SCAN": {"on_each_member's_sign": {"agree": 2, "disagree": 0}, "on_each_pair's_order": {"agree": 0, "disagree": 0, "too_close_to_tell": 1}, "mean_difference": 0.02, "mean_absolute_difference_as_percent_of_the_mean_size": 7.5, "mean_absolute_difference_in_changes_between_members_as_percent_of_their_mean_size": null}}}]}